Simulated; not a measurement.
{"reaction": "[Ga(H₂O)₆]³⁺ + C₂H₈N₂ ⇌ [Ga(C₂H₈N₂)(H₂O)₄]³⁺ + 2 H₂O", "what": "Binding of C₂H₈N₂, to give Ga(III) with 1 × ethylenediamine, at a net charge of +3", "ligand": {"name": "ethylenediamine", "as_a_neutral_molecule": "C₂H₈N₂", "SMILES_without_its_movable_protons,_and_with_its_donors_numbered": "[NH2:1]CC[NH2:2]"}, "about": "An equilibrium in water at 25 °C and infinite dilution, of the sort that decides what wet etches, cleans and polishes dissolve and keep in solution. A complex here has one central atom, and is given in its lowest form found, with whatever number of bound waters that has. Ions and ligands are crossed to fill series, so many of these species would really precipitate, polymerise or react further, or form too slowly to be seen, and none of that is considered.", "series": ["Binding of C₂H₈N₂, to give M(III) with 1 × ethylenediamine, at a net charge of +3", "Binding of L, with a charge of 0, to give Ga(III) with 1 × L, at a net charge of +3", "Binding of C₂H₈N₂, to give Ga(III) with n × ethylenediamine, at a net charge of +3"], "method": {"solvent": "There are two models of the water, both inside a continuum. The fuller one gives each solute 12 explicit outer waters, beyond any that are bound to its centre. The other has no outer waters. The continuum has no hydrogen bonds, and hydrates small or highly charged ions too weakly, so without outer waters a reaction that neutralises charge is often too favourable by many powers of ten.", "structures": "The learned potential OrbMol-v2, with a cheap continuum and corrections from DFT, searched the number of bound waters, the donors, the protons' places, the shape and the conformation. The lowest forms were then relaxed in B3LYP-D4 by PySCF, in C-PCM water with SMD's radii, with def2-SVP on H to F, def2-TZVP on heavier atoms (less the main groups' f functions), and diffuse functions on N, chalcogens and halogens. They were ranked by their free energy in ωB97M-V, the main method, less 8 kJ/mol for each bound water, which is our estimate of its gain from outer waters. The lowest was given outer waters, as were any close second and any likely form with one or two more bound waters, which may last only among outer ones. The lowest of those was then taken, by that method and the potential's vibrations, or by DFT's own where those were in doubt. It's used in every method. The model with no outer waters uses the form from which that cluster was begun, which needn't be its own lowest. Except under its clusters, a species is described below as it is with no outer waters.", "outer_waters": "The learned potential searched about 250 arrangements of the outer waters on that form, and B3LYP-D4 relaxed the whole of the likeliest cluster in which the solute keeps its protons and ligands. Its vibrations are from one-sided differences of DFT's forces, less the potential's estimate of their anharmonic error. A solute X has the chemical potential of X(H₂O)₁₂, less that of (H₂O)₁₂ at a twelfth of the liquid's concentration. One minimum so stands for the liquid's many arrangements. Bound waters may come off as it relaxes, which leaves more than 12 outer ones, and those further ones are subtracted at water's own chemical potential. The solute's conformation isn't searched again among the waters, so it may keep an inner hydrogen bond that they would really open. A free ligand, or an ion with only water's ligands, usually has the mean of two or three independent searches. Any CCSD(T) value with outer waters is ωB97M-V's, plus what CCSD(T) changes in the reaction without them, in which each proton is for this counted as H₃O⁺ less H₂O. There is none if a species has another form among the waters.", "free_energies": "All methods share the terms for nuclear motion: a rigid rotor with B3LYP-D4's unscaled harmonic vibrations, from differences of its forces, with Grimme's free-rotor entropy for modes under about 100 cm⁻¹. Small imaginary wavenumbers, which waters' nearly free turns often give, count as real. The terms include the spin's multiplicity and the symmetry number, which for a complex and its clusters is that of its donors on the nearest ideal polyhedron, halved if it's chiral and its ligand isn't. A linear complex has the whole molecule's, if that is larger. Other forms, conformers and orbital degeneracy aren't counted. Solutes are at 1 mol/L, and water is the pure liquid.", "energies": "Final energies are single points by PySCF, in the def2-TZVPD basis with density fitting, in SMD's continuum of water at 25 °C, with SMD18's radii for Br and I and at least 2 Å for each metal. Elements past Kr have def2's scalar-relativistic core potentials, and there is no other relativity, no spin–orbit coupling and no counterpoise correction. The second continuum is C-PCM, with 1.2 times the van der Waals radii (1.32 Å for H, and at least 2.4 Å for metals) and no surface tensions. The values in a vacuum are on the same structures. There most ions with two or more negative charges don't bind their last electrons, which only the basis holds in. CCSD(T) is a composite estimate of its basis limit in a vacuum, with ωB97M-V's solvation energy added: Hartree–Fock in quadruple zeta, MP2's correlation extrapolated from triple and quadruple zeta (both by PySCF), and Psi4's DLPNO-CCSD(T) less its local MP2 in triple zeta, with its normal cut-offs, but for a tight one on pairs and looser ones on triples. The bases are jun-cc-pV(n+d)Z for H, B to F and Al to Cl, cc-pwCVnZ for the d block, and aug-cc-pwCVnZ less its highest diffuse shell for the heavier p block, with core potentials from Cu on. The d block's outer cores and the heavier p block's d shells are correlated, and other cores are frozen. On 14 small reactions of ours, the local approximation was 0.014 eV (0.6% of their mean size) from canonical CCSD(T) on average, and at most 0.04 eV (3%), and bound every complex a little too weakly.", "water": "With outer waters, a water molecule's chemical potential is the step from (H₂O)₁₂ to (H₂O)₁₃, by the means of about 16 searches of each. Without them, it's that of one molecule in the continuum, at 55.34 mol/L.", "properties": "Charges, spins and Wiberg's bond orders are of ωB97M-V's orbitals in SMD, in intrinsic atomic orbitals that are built on the free atoms' Hartree–Fock orbitals. The frontier levels are that calculation's too, where the lowest empty one is often a diffuse state, and the dipole is about the centre of mass.", "tests": "Of 464 species that were searched again with twice the starts, 13 came out over 14 kJ/mol lower with outer waters, which is 2.5 powers of ten in a constant, and 13 as much higher. The largest fall was 25 kJ/mol. Of 925 searches of outer waters on ions that had several, 1 ended over 25 kJ/mol above their middle one, or the lower of two. Such a stray is left out, but wouldn't be noticed in a complex with a ligand, which nearly always has only one. In 189 reactions with no outer waters, ωB97M-V/def2-QZVPPD was 2.9 kJ/mol from the main method on average (4.2% of their free energies' mean size). In 189 reactions with no outer waters, ωB97M-V by Psi4 was 0.9 kJ/mol from the main method on average (1.3% of their free energies' mean size).", "runs": "The runs below include those on rival forms, whose warnings needn't apply to the forms that are used."}, "doubts": ["Some of these results are doubtful; see the notes after them."], "results": [{"model": "with 12 outer waters", "equation": "[Ga(H₂O)₆]³⁺ + C₂H₈N₂ ⇌ [Ga(C₂H₈N₂)(H₂O)₄]³⁺ + 2 H₂O", "known_error": "Against 553 binding constants that were measured, or follow from measured constants, ωB97M-V's values with 12 outer waters were 2.5 powers of ten off on average (50% of their mean size), with a mean error of +1.8. The other methods' average misses were: PBE0-D3(BJ) 3.3, r²SCAN-D4 2.9, CCSD(T) 2.5 (on 131). Between like-charged cases that differ only in the ion or the ligand, the 2741 changes were off by 67% of their measured mean size, and 92% of the 1754 of a power of ten or more had the right sign. Within one oxidation state, the 2708 changes were off by 67% of their measured mean size, and 92% of the 1736 of a power of ten or more had the right sign. The check of ωB97M-V, whose marks were 2 powers of ten, 50% and 85%, was missed. For the 172 with a ligand that we class, like this one, as binding by two donors, the mean error was +2.3, with a standard deviation of 1.8. For the 7 with this ion, the mean error was +3.3, with a standard deviation of 3.2. For the 21 with this ligand, the mean error was +2.8, with a standard deviation of 1.6. Too few have this case's charges to give an error for those.", "scatter": "Independent searches of one solute's outer waters scatter by about 6 kJ/mol, which here is a standard deviation of about 1.3 in the value.", "log₁₀ K of binding": {"ωB97M-V": 13.1, "PBE0-D3(BJ)": 14.3, "r²SCAN-D4": 12.3, "CCSD(T)": 14.7}, "agreement": "The 4 methods agree in sign, and span 2.4, or 18% of ωB97M-V's value. They share the structures and the model of the water, whose errors aren't in that spread."}, {"model": "with no outer waters", "equation": "[Ga(H₂O)₆]³⁺ + C₂H₈N₂ ⇌ [Ga(C₂H₈N₂)(H₂O)₄]³⁺ + 2 H₂O", "known_error": "Against 553 binding constants that were measured, or follow from measured constants, ωB97M-V's values with no outer waters were 9.3 powers of ten off on average (185% of their mean size), with a mean error of +9.3. The other methods' average misses were: PBE0-D3(BJ) 10.0, r²SCAN-D4 10.1, LC-ωPBE-D3(BJ) 10.4, CCSD(T) 9.1 (on 188). Between like-charged cases that differ only in the ion or the ligand, the 2741 changes were off by 121% of their measured mean size, and 93% of the 1754 of a power of ten or more had the right sign. Within one oxidation state, the 2708 changes were off by 120% of their measured mean size, and 93% of the 1736 of a power of ten or more had the right sign. The check of ωB97M-V, whose marks were 2 powers of ten, 50% and 85%, was missed. For the 172 with a ligand that we class, like this one, as binding by two donors, the mean error was +9.8, with a standard deviation of 4.6. For the 7 with this ion, the mean error was +16.2, with a standard deviation of 8.6. For the 21 with this ligand, the mean error was +5.5, with a standard deviation of 1.2. Too few have this case's charges to give an error for those.", "log₁₀ K of binding": {"ωB97M-V": 17.9, "PBE0-D3(BJ)": 19.4, "r²SCAN-D4": 17.8, "LC-ωPBE-D3(BJ)": 20.5, "CCSD(T)": 19.5}, "agreement": "The 5 methods agree in sign, and span 2.7, or 15% of ωB97M-V's value. They share the structures and the model of the water, whose errors aren't in that spread.", "in_another_continuum": {"ωB97M-V in C-PCM": 22.6}}], "free_energy's_parts_kJ_per_mol": {"ωB97M-V energy in a vacuum": -193.5, "ωB97M-V SMD solvation": 97.8, "B3LYP-D4 nuclear motion, with spin and symmetry": -6.7, "total with no outer waters": -102.4, "ωB97M-V change to the model with outer waters": 27.8, "total with 12 outer waters": -74.6}, "species": [{"species": "[Ga(H₂O)₆]³⁺", "spin": "singlet", "coordination_number": 6, "shape": "octahedral", "bonds_to_the_centre": [{"donor": "H₂O", "B3LYP-D4_lengths_Å": [1.991, 1.992, 1.993, 1.997, 1.997, 1.997], "ωB97M-V_bond_orders": [0.4, 0.4, 0.4, 0.41, 0.41, 0.41]}], "ωB97M-V_charges_e": {"Ga": 1.45, "H₂O, on average": 0.26}, "most_positive_proton": {"on": "O", "ωB97M-V_charge_e": 0.459, "B3LYP-D4_bond_length_Å": 0.974}, "ωB97M-V_levels_eV": {"highest filled": -13.334, "lowest empty": 0.024}, "ωB97M-V_dipole_D": 5.44, "ωB97M-V_SMD_solvation_energy_kJ_per_mol": -2002.0, "CCSD_T1_diagnostic": 0.0099, "B3LYP-D4_zero_point_energy_kJ_per_mol": 399.4, "symmetry_number": 24, "searched": {"relaxations by the learned potential": 264, "constitutions ranked by DFT": 7, "forms that DFT began to relax": 4}, "its_clusters_with_outer_waters": [{"hydrogen_bonds_given_to_the_outer_waters": 12, "hydrogen_bonds_taken_from_them": 1, "ωB97M-V_charge_on_them_e": 1.03, "B3LYP-D4_bonds_to_the_centre_Å": {"H₂O": [1.981, 1.985, 1.989, 1.994, 2.031, 2.034]}, "ωB97M-V_chemical_potential_less_that_with_no_outer_waters_kJ_per_mol": -91.6}, {"hydrogen_bonds_given_to_the_outer_waters": 12, "hydrogen_bonds_taken_from_them": 2, "ωB97M-V_charge_on_them_e": 1.04, "B3LYP-D4_bonds_to_the_centre_Å": {"H₂O": [1.981, 1.982, 1.991, 1.997, 2.013, 2.026]}, "ωB97M-V_chemical_potential_less_that_with_no_outer_waters_kJ_per_mol": -92.7}, {"hydrogen_bonds_given_to_the_outer_waters": 12, "hydrogen_bonds_taken_from_them": 1, "ωB97M-V_charge_on_them_e": 1.04, "B3LYP-D4_bonds_to_the_centre_Å": {"H₂O": [1.988, 1.988, 1.991, 1.993, 2.008, 2.031]}, "ωB97M-V_chemical_potential_less_that_with_no_outer_waters_kJ_per_mol": -103.5}]}, {"species": "C₂H₈N₂", "spin": "singlet", "most_positive_proton": {"on": "N", "ωB97M-V_charge_e": 0.289, "B3LYP-D4_bond_length_Å": 1.022}, "ωB97M-V_most_negative_donor's_charge_e": -0.72, "ωB97M-V_levels_eV": {"highest filled": -8.885, "lowest empty": 1.43}, "ωB97M-V_dipole_D": 0.48, "ωB97M-V_SMD_solvation_energy_kJ_per_mol": -39.3, "CCSD_T1_diagnostic": 0.0093, "B3LYP-D4_zero_point_energy_kJ_per_mol": 288.7, "symmetry_number": 2, "searched": {"relaxations by the learned potential": 132, "constitutions ranked by DFT": 1, "forms that DFT began to relax": 5}, "its_clusters_with_outer_waters": [{"hydrogen_bonds_given_to_the_outer_waters": 0, "hydrogen_bonds_taken_from_them": 2, "ωB97M-V_charge_on_them_e": -0.24, "ωB97M-V_chemical_potential_less_that_with_no_outer_waters_kJ_per_mol": 13.5}, {"hydrogen_bonds_given_to_the_outer_waters": 1, "hydrogen_bonds_taken_from_them": 2, "ωB97M-V_charge_on_them_e": -0.2, "ωB97M-V_chemical_potential_less_that_with_no_outer_waters_kJ_per_mol": 15.6}, {"hydrogen_bonds_given_to_the_outer_waters": 1, "hydrogen_bonds_taken_from_them": 2, "ωB97M-V_charge_on_them_e": -0.24, "ωB97M-V_chemical_potential_less_that_with_no_outer_waters_kJ_per_mol": 13.2}]}, {"species": "[Ga(C₂H₈N₂)(H₂O)₄]³⁺", "spin": "singlet", "coordination_number": 6, "shape": "octahedral", "opposite_each_other": ["H₂O and H₂O", "H₂O and amine N of C₂H₈N₂", "H₂O and amine N of C₂H₈N₂"], "bonds_to_the_centre": [{"donor": "amine N of C₂H₈N₂", "B3LYP-D4_lengths_Å": [2.037, 2.038], "ωB97M-V_bond_orders": [0.46, 0.46]}, {"donor": "H₂O", "B3LYP-D4_lengths_Å": [2.03, 2.031, 2.044, 2.046], "ωB97M-V_bond_orders": [0.39, 0.39, 0.38, 0.38]}], "ωB97M-V_charges_e": {"Ga": 1.34, "C₂H₈N₂": 0.67, "H₂O, on average": 0.25}, "most_positive_proton": {"on": "O", "ωB97M-V_charge_e": 0.455, "B3LYP-D4_bond_length_Å": 0.974}, "ωB97M-V_levels_eV": {"highest filled": -11.915, "lowest empty": 0.17}, "ωB97M-V_dipole_D": 7.9, "ωB97M-V_SMD_solvation_energy_kJ_per_mol": -1881.8, "CCSD_T1_diagnostic": 0.0099, "B3LYP-D4_zero_point_energy_kJ_per_mol": 572.6, "symmetry_number": 2, "searched": {"relaxations by the learned potential": 528, "constitutions ranked by DFT": 28, "forms that DFT began to relax": 10}, "other_forms": [{"form": "[Ga(C₂H₉N₂)(OH)(H₂O)₄]³⁺", "spin": "singlet", "shape": "octahedral", "donors": {"amine N of C₂H₉N₂": 1, "H₂O": 4, "OH": 1}, "the_ligands'_movable_protons_are_on": {"amine N": 1}, "free_energy_above_it_with_no_outer_waters_kJ_per_mol": {"ωB97M-V": 10.3, "PBE0-D3(BJ)": 8.3, "r²SCAN-D4": 3.0, "LC-ωPBE-D3(BJ)": 14.1}}], "B3LYP-D4_harmonic_wavenumbers_cm⁻¹": "73 94 100 110 123 134 140 161 189 203 206 212 234 280 296 329 332 380 409 418 471 479 484 508 526 539 670 719 734 749 756 764 880 886 988 1017 1065 1098 1114 1178 1271 1312 1338 1382 1417 1455 1463 1572 1577 1596 1603 1612 1622 3089 3090 3150 3158 3462 3465 3527 3530 3710 3712 3716 3719 3783 3785 3787 3788", "B3LYP-D4_atoms_Å": "Ga 0.000 0.000 0.000; N 1.055 0.915 -1.483; C 2.118 -0.019 -1.945; C 2.667 -0.765 -0.736; N 1.528 -1.349 0.022; H 1.472 1.784 -1.128; H 0.447 1.191 -2.261; H 1.658 -0.720 -2.655; H 2.919 0.529 -2.459; H 3.367 -1.551 -1.052; H 3.195 -0.074 -0.064; H 1.220 -2.226 -0.413; H 1.813 -1.586 0.977; O -1.066 -1.077 -1.371; O -1.485 1.384 -0.056; O 0.889 1.109 1.471; O -1.005 -1.033 1.430; H -1.749 -1.679 -1.025; H -1.476 -0.591 -2.109; H -1.611 1.920 0.747; H -2.367 1.069 -0.323; H 1.058 2.052 1.294; H 0.469 1.068 2.349; H -1.852 -0.649 1.720; H -0.516 -1.269 2.239", "forms_compared_with_outer_waters": {"about": "Each is from its own search, and as DFT left it. Their free energies are by ωB97M-V and the learned potential's vibrations, and are unsure by about 10 kJ/mol. ", "forms": [{"form": "[Ga(C₂H₈N₂)(H₂O)₄]³⁺", "spin": "singlet", "shape": "octahedral", "donors": {"amine N of C₂H₈N₂": 2, "H₂O": 4}, "free_energy_kJ_per_mol": 0}, {"form": "[Ga(C₂H₉N₂)(OH)(H₂O)₄]³⁺", "spin": "singlet", "shape": "octahedral", "donors": {"amine N of C₂H₉N₂": 1, "H₂O": 4, "OH": 1}, "the_ligands'_movable_protons_are_on": {"amine N": 1}, "free_energy_kJ_per_mol": 22}]}, "its_clusters_with_outer_waters": [{"hydrogen_bonds_given_to_the_outer_waters": 9, "hydrogen_bonds_taken_from_them": 1, "ωB97M-V_charge_on_them_e": 0.77, "B3LYP-D4_bonds_to_the_centre_Å": {"amine N of C₂H₈N₂": [2.07, 2.078], "H₂O": [1.998, 2.018, 2.019, 2.024]}, "ωB97M-V_chemical_potential_less_that_with_no_outer_waters_kJ_per_mol": -72.1}], "the_first_cluster's_B3LYP-D4_atoms_Å": "Ga 0.000 0.000 0.000; N 0.942 0.892 -1.613; C 2.016 -0.009 -2.099; C 2.702 -0.637 -0.892; N 1.665 -1.243 -0.024; H 1.349 1.787 -1.313; H 0.286 1.111 -2.366; H 1.553 -0.786 -2.723; H 2.743 0.542 -2.711; H 3.439 -1.386 -1.213; H 3.222 0.134 -0.306; H 1.395 -2.164 -0.380; H 2.015 -1.388 0.927; O -1.012 -1.216 -1.255; O -1.600 1.238 -0.042; O 0.922 1.242 1.295; O -0.708 -1.062 1.537; H -1.780 -1.704 -0.861; H -1.340 -0.797 -2.106; H -1.591 2.031 0.567; H -2.491 0.794 0.094; H 1.269 2.090 0.898; H 0.371 1.473 2.100; H -1.466 -0.659 2.056; H 0.008 -1.271 2.209; O -3.678 -1.518 4.901; H -3.905 -2.418 4.618; H -4.494 -1.175 5.299; O -0.475 4.559 -0.803; H -0.935 4.276 0.016; H -0.860 3.988 -1.499; O -1.826 2.557 -2.482; H -2.708 2.947 -2.587; H -1.843 2.108 -1.607; O -3.916 0.070 0.446; H -3.818 -0.872 0.169; H -4.724 0.402 0.027; O 1.816 3.325 -0.080; H 1.046 3.886 -0.366; H 2.510 3.931 0.219; O -0.563 1.784 3.427; H -1.342 1.187 3.339; H -0.009 1.402 4.144; O 1.291 -1.523 3.190; H 1.273 -0.876 3.933; H 1.309 -2.397 3.608; O -2.665 0.066 2.915; H -3.319 0.163 2.191; H -3.075 -0.512 3.605; O -3.186 -2.480 -0.232; H -3.679 -3.026 -0.865; H -3.023 -3.055 0.534; O 1.136 0.437 5.158; H 1.977 0.880 5.361; H 0.790 0.150 6.018; O -1.649 3.430 1.487; H -1.213 3.127 2.311; H -2.547 3.690 1.745; O -1.766 -0.041 -3.513; H -1.864 0.914 -3.291; H -2.631 -0.318 -3.851"}], "notes_on_the_results": {"doubts": ["C₂H₈N₂: In a cluster with outer waters: It has an imaginary wavenumber of 102i cm⁻¹, which was counted as real, so it may not be a minimum."]}, "run_times": ["a search by a learned potential (OrbMol-v2, with a cheap continuum), with single points by B3LYP-D4 in C-PCM water in PySCF, 4 runs (3 to 28 atoms): 18 to 501 s each on 8 vCPUs (AMD EPYC).", "relaxation of the likeliest forms by B3LYP-D4 in C-PCM water, in PySCF, 3 runs (19 to 28 atoms): 287 to 656 s each on 8 vCPUs (AMD EPYC, Intel Xeon).", "a search by a learned potential (OrbMol-v2, with a cheap continuum), with single points and forces by B3LYP-D4 in C-PCM water in PySCF, 3 runs (22 to 28 atoms): 124 to 510 s each on 8 vCPUs (Intel Xeon).", "relaxation of the likeliest forms by B3LYP-D4 in C-PCM water, in PySCF, 2 runs (3 to 12 atoms): 17 to 76 s each on 4 vCPUs (AMD EPYC).", "vibrations by B3LYP-D4 in C-PCM water, in PySCF, 2 runs (3 to 12 atoms): 5 to 132 s each on 4 vCPUs (AMD EPYC).", "def2-TZVPD single points in PySCF, in four functionals in SMD water, and in ωB97M-V also in C-PCM and a vacuum, 12 runs (3 to 28 atoms): 11 to 1,063 s each on 4 vCPUs (AMD EPYC, Intel Xeon).", "vibrations by B3LYP-D4 in C-PCM water, in PySCF, 3 runs (19 to 28 atoms): 291 to 874 s each on 16 vCPUs (AMD EPYC, Intel Xeon).", "a search of outer waters by a learned potential (OrbMol-v2, with a cheap continuum), 8 runs (48 to 64 atoms): 456 to 1,290 s each on 32 vCPUs (AMD EPYC, Intel Xeon).", "relaxation with outer waters by B3LYP-D4 in C-PCM water, in PySCF, 8 runs (48 to 64 atoms): 644 to 1,052 s each on 16 vCPUs (AMD EPYC, Intel Xeon).", "vibrations with outer waters by B3LYP-D4 in C-PCM water, in PySCF, 12 runs (48 to 61 atoms): 1,394 to 2,632 s each on 32 vCPUs (AMD EPYC, Intel Xeon).", "def2-TZVPD single points in PySCF, in three functionals in SMD water, 6 runs (48 to 55 atoms): 549 to 1,044 s each on 16 vCPUs (AMD EPYC).", "def2-TZVPD single points in PySCF, in three functionals in SMD water, 2 runs (61 to 64 atoms): 762 to 1,071 s each on 32 vCPUs (AMD EPYC)."]}